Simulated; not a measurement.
{"formula": "Mg5In2Sn2", "space_group": "C2/m", "property": "relaxed structure and formation energy", "method": {"name": "r²SCAN", "program": "dft", "known_error": "On alloys and other crystals with few anions or none in our tests, it missed measured formation enthalpies by 0.05 eV per atom and volumes by 1.5% on average. Its competing phases and elements may have used any of our builds. Put on one zero, their energies agreed within 0.13 meV per atom in nine of ten, but about one magnetic run in fifty ended in another state."}, "notes": ["A learned potential took the relaxation's first steps, and DFT finished it. No distortion of lower symmetry was looked for, except any that an order of spins or orbitals brings, so the crystal may be unstable against one.", "The values with spin–orbit coupling rest on a further run, with no atom moved. All the others leave it out.", "The hull is built from a list of measured and predicted phases of these elements, in the same method. Most of those were relaxed by a learned potential and then loosely by DFT, which in a few left the potential's cell as it was.", "The states at the Fermi level are averaged over about 0.1 eV.", "A label such as Mg1 counts that element's sites, in the structure's order.", "The formation energy is relative to hcp Mg, tetragonal In and grey Sn.", "Our list of phases has no other structure of this formula, so none was compared.", "r²SCAN puts grey tin, the reference for Sn, about 0.1 eV per atom too far below white tin, the metal (against the real difference in Mehl et al., arXiv:2010.07168). So a metal's formation energy can be about 0.1 eV too high for each Sn atom, as our fit to measured intermetallics also finds, with a wide scatter. That changes its energy above the hull only where elemental Sn is a competing phase."], "values": {"formation_energy_eV_per_atom": -0.094, "energy_above_hull_meV_per_atom": 114, "cohesive_energy_eV_per_atom": 2.3, "band_gap_eV": 0.0, "states_at_fermi_level_per_eV_per_atom": 0.36, "unenhanced_sommerfeld_coefficient_mJ_per_K2_per_mol_of_atoms": 0.85, "density_g_per_cm3": 4.51, "volume_Å3_per_atom": 24.08, "magnetic_order": "none", "formation_energy_with_spin_orbit_eV_per_atom": -0.096, "band_gap_with_spin_orbit_eV": 0.0, "states_at_fermi_level_with_spin_orbit_per_eV_per_atom": 0.36, "dimensions_of_bonding": 3, "is_polar": false, "nearest_neighbours_Å": {"Mg–Sn": 3.02, "Mg–In": 3.05}, "neighbours": {"Mg1": "4 Sn at 3.04 Å and 6 Mg (2 at 3.08 and 4 at 3.23 Å)", "Mg2": "4 In (1 at 3.05, 2 at 3.18 and 1 at 3.21 Å), 5 Mg (1 at 3.08, 2 at 3.23 and 2 at 3.27 Å) and 3 Sn (2 at 3.08 and 1 at 3.10 Å) [cuboctahedron]", "Mg3": "3 Sn (1 at 3.02, 1 at 3.08 and 1 at 3.19 Å), 3 In (2 at 3.06 and 1 at 3.35 Å) and 4 Mg (2 at 3.23 and 2 at 3.27 Å)", "In": "7 Mg at 3.05 to 3.35 Å, 2 Sn at 3.16 Å and 2 In at 3.24 Å", "Sn": "8 Mg at 3.02 to 3.19 Å and 2 In at 3.16 Å"}, "lowest_mixture_of_other_formulas": [{"formula": "Mg2Sn", "space_group": "Fm-3m", "share_of_atoms": 0.667, "formation_energy_eV_per_atom": -0.26, "structure_is_from": "the Materials Project"}, {"formula": "Mg2In5", "space_group": "P4/mbm", "share_of_atoms": 0.222, "formation_energy_eV_per_atom": -0.096, "structure_is_by_analogy": true}, {"formula": "Mg3In4", "space_group": "Cmmm", "share_of_atoms": 0.111, "formation_energy_eV_per_atom": -0.123, "structure_is_by_analogy": true}], "energy_above_that_mixture_meV_per_atom": 114}, "structure": {"cell": {"a": 15.712, "b": 4.479, "c": 6.257, "beta": 100.1}, "sites": [["Mg", "2a", 0, 0, 0], ["Mg", "4i", 0.1988, 0, 0.1132], ["Mg", "4i", 0.4092, 0, 0.6633], ["In", "4i", 0.1932, 0, 0.5982], ["Sn", "4i", 0.3985, 0, 0.1674]], "relaxed_in": "r²SCAN", "before_relaxation": {"source": "a calculated one from the Alexandria database", "space_group": "C2/m", "cell": {"a": 15.638, "b": 4.545, "c": 6.376, "beta": 100.45}, "sites": [["Mg", "2a", 0, 0, 0], ["Mg", "4i", 0.1987, 0, 0.1147], ["Mg", "4i", 0.4088, 0, 0.6635], ["In", "4i", 0.193, 0, 0.5979], ["Sn", "4i", 0.3976, 0, 0.1659]]}}, "notes_on_the_results": {"notes": ["No moments survive from a start with parallel spins."]}, "run_times": {"relaxation_and_ground_state": ["The learned potential PET-MAD, first guess at the structure, which DFT may not use (9 atoms): 15 s on 4 vCPUs (Intel Xeon).", "r²SCAN single point, 2 runs (9 atoms): 12 s (162 k-points, light settings) and 13 s (48 k-points, spin-polarised) on 4 vCPUs (AMD EPYC).", "r²SCAN single point, 2 runs (9 atoms): 6 s (162 k-points, spin-polarised, light settings) and 25 s (480 k-points) on 16 vCPUs.", "r²SCAN relaxation (9 atoms, 200 k-points, 4 steps): 18 s on 16 vCPUs (Intel Xeon).", "r²SCAN single point with band energies (9 atoms, 200 k-points, bands at 314 k-points): 14 s on 16 vCPUs (Intel Xeon).", "r²SCAN single point with density of states (9 atoms, 100 k-points, 800-point k-mesh for the density of states): 10 s on 16 vCPUs (AMD EPYC).", "r²SCAN+SOC single point with density of states (9 atoms, 100 k-points, 800-point k-mesh for the density of states): 27 s on 16 vCPUs (AMD EPYC).", "Together these used 29 vCPU-minutes."]}}